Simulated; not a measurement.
{"subject": "Segregation of Si in place of Ni to the Σ5 (310)[001] symmetric tilt boundary of NiSi2 (fluorite)", "series": ["Guests in place of Ni at the Σ5 (310)[001] symmetric tilt boundary of NiSi2 (fluorite), in which the guest changes", "Si in place of Ni at the grain boundaries of NiSi2 (fluorite), in which the boundary changes"], "method": "Plane-wave PAW r²SCAN, at a cutoff of 480 eV, with no spin–orbit coupling, zero-point energy or entropy. The periodic cell has 168 sites and one guest for every 0.92 nm² of the boundary, 10.1 Å from its images. Its size is fixed, and its second boundary, whose atoms are held, is 12.3 Å away. The learned potential PET-MAD proposed forms at the boundary from 47 starts. r²SCAN relaxed 6 of those forms, mostly the likeliest to be lowest. The perfect crystal, in a cell of 96 sites, was searched likewise. A guest beside a vacancy wasn't tried, and a large one may lie lower there. Relaxations ran to 0.015 eV/Å, looser than the program's default, on 4 k-points with a Gaussian smearing of 0.25 eV. Each energy is a single point on 28 k-points, at a smearing of 0.15 eV, with a search for lower electronic states, extrapolated to no smearing. In those the program solves a few k-points and interpolates to the rest, which isn't its default, and the search's trials take a coarser mesh. The other cells' meshes are about as dense. The other methods are such single points on r²SCAN's lowest structures, scaled to their own volume of NiSi2: PBEsol (360 eV, lengths × 1.0007) and RPBE (360 eV, lengths × 1.0174). Neighbours are an element's atoms up to 1.25 times as far as its nearest. A segregation energy is a form's energy less that of the guest's lowest form in the perfect crystal, so a negative one means that the boundary binds it. Whether the guest would dissolve or precipitate isn't tested.", "known_errors": "In our tests on 6 cases in conducting compounds, twice the area moved the lowest segregation energy by 0.03 eV on average (3% of the mean size, and at most 0.05 eV), and the change in the work of separation by 0.02 eV on average (2% of the mean size, and at most 0.03 eV). Harder searches on other potentials found a form over 0.05 eV lower, in the bulk or at the boundary, in 1 of 20 random cases, and on the faces in 1 of 20. The wider cells were of NiAl, RuAl and TiN, the searches were in those, ZrN and TaN, and neither had a silicide or an antisite. ", "lab_check": "Too few measurements could be compared to pass or fail our segregation energies in conducting compounds. Against the only one, a loosely measured free energy in NiAl, r²SCAN bound the guest too strongly, by 438% of the measured size.", "clean_boundary": {"method": "r²SCAN", "crystal": "fluorite", "sigma": 5, "disorientation_deg": 36.87, "energy_J_m2": 0.841, "excess_volume_A": 0.36, "roomiest_hole_radius_A": 2.58, "roomiest_hole_radius_in_the_bulk_A": 2.33, "repeat_in_coincidence_cells": 1, "found_by": "A search of 4,698 trials on interatomic potentials, ranked by the learned PET-MAD, varied the grains' slide, the boundary's number of atoms and its repeat, at the crystal's composition. r²SCAN relaxed the lowest candidates, and this is the lowest of those that ended soundly, or the simplest that ties with it."}, "in_the_perfect_crystal": [{"form": "in place of Ni", "r²SCAN": {"site_without_the_guest": {"neighbours": "8 Si at a mean 2.33 Å", "Voronoi_volume_A3": 11.0}, "guest_to_neighbours_A": {"Si": [2.44, 2.44, 2.44, 2.44, 2.44, 2.44, 2.44, 2.44]}, "guest_Voronoi_volume_A3": 12.6, "largest_move_of_the_host_A": 0.11, "guest_Bader_charge_e": 0.21}}], "at_the_boundary": [{"form": "in place of Ni, 0.2 Å from the plane", "such_places_per_nm2": 2.18, "r²SCAN": {"site_without_the_guest": {"neighbours": "5 Si at a mean 2.38 Å and 3 Ni at a mean 2.55 Å", "Voronoi_volume_A3": 13.3}, "guest_to_neighbours_A": {"Ni": [2.27, 2.31, 2.44], "Si": [2.36, 2.53, 2.54, 2.63, 2.94]}, "guest_Voronoi_volume_A3": 14.6, "largest_move_of_the_host_A": 0.33, "guest_Bader_charge_e": 0.29, "segregation_energy_eV": -1.6}}, {"form": "in place of Ni, 1.0 Å from the plane (the roomiest site)", "such_places_per_nm2": 2.18, "r²SCAN": {"site_without_the_guest": {"neighbours": "7 Si at a mean 2.38 Å and 1 Ni at a mean 2.72 Å", "Voronoi_volume_A3": 13.3}, "guest_to_neighbours_A": {"Si": [2.4, 2.42, 2.43, 2.44, 2.45, 2.55], "Ni": [2.7]}, "guest_Voronoi_volume_A3": 15.7, "largest_move_of_the_host_A": 0.36, "guest_Bader_charge_e": 0.06, "segregation_energy_eV": -0.91}}, {"form": "in place of Ni, 0.9 Å from the plane", "such_places_per_nm2": 2.18, "r²SCAN": {"site_without_the_guest": {"neighbours": "7 Si at a mean 2.35 Å and 1 Ni at a mean 2.51 Å", "Voronoi_volume_A3": 11.9}, "guest_to_neighbours_A": {"Ni": [2.29], "Si": [2.43, 2.43, 2.46, 2.47, 2.47, 2.5, 2.6]}, "guest_Voronoi_volume_A3": 13.3, "largest_move_of_the_host_A": 0.34, "guest_Bader_charge_e": 0.18}}, {"form": "off its site, 0.9 Å from the plane, with one Ni site left empty 1.9 Å away", "such_places_per_nm2": 2.18, "r²SCAN": {"site_without_the_guest": {"neighbours": "7 Si at a mean 2.31 Å", "Voronoi_volume_A3": 11.7}, "guest_off_that_site_A": 1.88, "guest_to_neighbours_A": {"Si": [2.29, 2.3, 2.33, 2.37], "Ni": [2.45]}, "guest_Voronoi_volume_A3": 16.0, "largest_move_of_the_host_A": 1.26, "guest_Bader_charge_e": 0.17}}, {"form": "in place of Ni, 2.0 Å from the plane (the tightest site)", "such_places_per_nm2": 2.18, "r²SCAN": {"site_without_the_guest": {"neighbours": "7 Si at a mean 2.30 Å and 1 Ni at a mean 2.43 Å", "Voronoi_volume_A3": 10.7}, "guest_to_neighbours_A": {"Ni": [2.26], "Si": [2.38, 2.45, 2.46, 2.46, 2.46, 2.46, 2.47]}, "guest_Voronoi_volume_A3": 12.5, "largest_move_of_the_host_A": 0.45, "guest_Bader_charge_e": 0.08}}, {"form": "in place of Ni, 3.0 Å from the plane", "such_places_per_nm2": 2.18, "r²SCAN": {"site_without_the_guest": {"neighbours": "8 Si at a mean 2.32 Å", "Voronoi_volume_A3": 10.8}, "guest_to_neighbours_A": {"Si": [2.37, 2.4, 2.41, 2.43, 2.44, 2.46, 2.46, 2.47]}, "guest_Voronoi_volume_A3": 12.5, "largest_move_of_the_host_A": 0.23, "guest_Bader_charge_e": -0.07}}], "lowest_form": {"segregation_energy_eV": {"r²SCAN": -1.6, "PBEsol": -1.53, "RPBE": -1.32}, "agreement": "The methods agree on the sign. In r²SCAN, PBEsol and RPBE the boundary binds the guest. They span 0.28 eV, or 18% of the largest."}, "cohesion": {"method": "The cell is parted at the weakest cut that was found for the clean boundary (others may be as weak) by 13 Å of vacuum, with a dipole correction, and relaxed. The change in the work of separation is the guest's energy on the faces less that in its lowest form at the boundary (Rice and Wang's measure), so a positive one strengthens it and a negative one embrittles it. This is ideal brittle parting, with no plasticity, and it matters only as far as the guest gathers there. r²SCAN relaxed 3 of the potential's forms on the faces.", "lab_check": "Too few measurements could be compared to pass or fail our changes to cohesion in conducting compounds. r²SCAN had the right sign for 0 of 2 guests that mechanical tests find to strengthen NiAl's boundaries, or for 2 of 2 with the guest left where the cut finds it. No other compound was checked.", "doubts": ["Some of these results are doubtful; see the notes after them."], "with_the_guest_in_its_lowest_form_on_or_just_under_either_face": {"form": "in place of Ni, 0.4 Å beyond the outermost plane of a face that ends in Ni", "r²SCAN": {"site_without_the_guest": {"neighbours": "4 Si at a mean 2.23 Å"}, "guest_off_that_site_A": 0.48, "guest_to_neighbours_A": {"Si": [2.46, 2.46, 2.48, 2.49]}, "largest_move_of_the_host_A": 0.1, "guest_Bader_charge_e": 0.05, "change_in_work_function_eV": 0.21, "segregation_energy_eV": -2.63}, "change_in_work_of_separation_eV_per_guest": {"r²SCAN": -1.02, "PBEsol": -0.85, "RPBE": -0.74}, "at_this_coverage": {"r²SCAN": {"J_m2": -0.18, "percent_of_the_clean_work": -7.5}}, "agreement": "The methods agree on the sign. In r²SCAN, PBEsol and RPBE it lowers the work of separation of the boundary. They span 0.28 eV, or 27% of the largest."}, "with_the_guest_left_where_that_cut_finds_it": {"form": "in place of Ni, 1.5 Å beneath the outermost plane of a face, though open to the vacuum", "r²SCAN": {"site_without_the_guest": {"neighbours": "5 Si at a mean 2.25 Å"}, "guest_to_neighbours_A": {"Si": [2.39, 2.39, 2.43, 2.55, 2.55]}, "largest_move_of_the_host_A": 0.53, "guest_Bader_charge_e": 0.05, "change_in_work_function_eV": -0.17, "segregation_energy_eV": -2.37}, "change_in_work_of_separation_eV_per_guest": {"r²SCAN": -0.77, "PBEsol": -0.69, "RPBE": -0.57}, "at_this_coverage": {"r²SCAN": {"J_m2": -0.13, "percent_of_the_clean_work": -5.6}}, "agreement": "The methods agree on the sign. In r²SCAN, PBEsol and RPBE it lowers the work of this parting, which isn't the easiest. They span 0.20 eV, or 26% of the largest."}, "notes_on_the_results": {"doubts": ["Relaxed again without the guest, the host of the form that the cut leaves ends in another form, 0.23 eV below the clean parted cell in r²SCAN. The guest's energies there count from that host. If it takes that form only once the guest has gone, they're too high by as much.", "So its faces are metastable, and the value of a guest that disturbs them is unsure by up to about 0.9 eV."]}}, "structure": {"about": "The lowest form at the boundary, relaxed in r²SCAN, in Å, from the guest outwards. The boundary is normal to z.", "cell": [[5.386, 8.516, 0.0], [-5.386, 8.516, 0.0], [0.0, 0.0, 24.56]], "atoms": "Si 0.00 0.00 0.00; Ni 1.43 0.74 -1.60; Ni -1.34 -1.75 -0.68; Si 0.02 0.33 2.34; Ni -1.32 1.74 1.09; Si -0.08 -2.12 1.38; Si -0.04 2.43 -0.76; Si 0.06 -0.97 -2.45; Si 2.94 0.03 -0.03; Si -2.95 -0.10 0.06; Si 2.65 0.30 2.33; Si -2.64 0.35 2.35; Si -2.53 -2.15 1.39; Si -2.56 2.42 -0.78; Si 0.10 1.61 -3.34; Ni -1.32 -1.31 3.22; Si -2.61 -0.94 -2.50; Si 2.77 -2.13 1.37; Si 2.75 -0.99 -2.46; Si 2.82 2.47 -0.73; Si -0.01 -3.47 -1.62; Si -0.04 3.00 2.83; Ni 1.33 1.28 3.90; Ni -1.26 3.29 -2.54; Ni -3.89 0.80 -1.77; Ni -1.23 -0.09 -4.18; Si 1.34 4.15 0.10; Ni 3.94 -1.93 -0.68; Ni 1.39 -2.68 -3.33; Ni 3.96 1.83 1.22; Ni 1.34 -3.76 2.17; Si -2.60 1.62 -3.40; Si 2.75 1.61 -3.32; Si -2.60 -3.47 -1.63; Si 1.27 -4.51 0.12; Si 2.74 -3.57 -1.64; Si 0.01 -0.43 4.85; Si -2.66 2.96 2.83; Si 2.69 3.00 2.86; Si 0.01 -3.05 3.93; Ni 3.99 -1.33 3.22; Si 0.09 -1.79 -5.01; Si -0.02 5.06 -1.66; Ni 1.34 4.85 2.16; Si 2.65 -0.45 4.84; Si -2.73 -0.46 4.83; Si 2.65 -3.04 3.93; Si -2.72 -3.02 3.93; Ni -4.06 1.24 3.85; Ni 1.43 2.47 -5.04; Ni 4.11 -0.09 -4.12; Si -2.61 -1.78 -4.98; Si 0.09 4.16 -4.18; Ni -1.29 -5.22 -2.49; Si -0.04 2.11 5.55; Si 0.08 0.79 -5.89; Si 2.77 -1.78 -4.98; Si 0.07 -4.38 -4.17; Ni -1.37 3.77 4.70; Ni 1.31 -2.16 5.66; Si -0.07 -5.56 2.87; Si -0.06 -6.30 -0.69; Si -2.63 4.15 -4.18; Si -2.58 0.79 -5.88; Si 2.75 4.16 -4.17; Si -2.71 2.10 5.53; Si 2.69 2.12 5.55; Si 2.80 0.79 -5.87; Si -0.13 6.49 1.30; Ni -1.37 0.42 6.48; Si -0.02 5.50 3.90; Ni -1.37 -4.73 4.71; Ni 1.45 -0.91 -6.66; Ni 1.41 5.87 -3.32; Ni -1.27 -3.49 -5.82; Si -0.03 -1.29 7.34; Si -0.06 -3.85 6.44; Si 0.09 3.34 -6.74; Ni 4.03 0.43 6.47; Si 0.08 -6.88 -3.36; Ni -3.95 -0.90 -6.64; Ni -1.27 5.04 -5.82; Ni -1.25 1.69 -7.58; Si 2.66 -1.28 7.33; Ni 1.31 2.96 7.21; Si 0.11 -2.62 -7.46; Si -2.74 -1.28 7.32; Si -0.06 4.66 6.42; Si 0.04 7.59 -2.30; Si 2.68 -3.86 6.42; Si -2.72 -3.85 6.42; Si -2.60 3.34 -6.76; Ni 1.43 -6.03 -5.08; Si 2.78 3.33 -6.74; Si -0.01 1.29 8.13; Si -2.63 -2.63 -7.49; Si 0.11 -0.02 -8.37; Si 0.07 6.76 -4.96; Si 2.77 -2.63 -7.50; Si -0.03 -6.41 5.52; Ni 0.03 8.47 0.00; Si -0.04 -8.19 2.24; Si 0.08 -5.17 -6.76; Ni 1.31 6.36 5.63; Si 2.66 1.30 8.12; Si -2.73 1.30 8.12; Ni -1.42 -2.97 8.14; Si -2.62 -0.03 -8.38; Ni 4.13 1.68 -7.57; Si 2.78 -0.03 -8.39; Ni 1.34 -0.41 8.98; Ni 1.31 -5.56 7.20; Ni -1.25 -1.73 -9.05; Si -0.01 8.07 4.79; Ni 1.45 4.18 -8.41; Si 0.12 5.90 -7.45; Ni 1.45 -4.33 -8.43; Si -0.06 3.83 8.90; Si 0.06 -7.73 -5.86; Si 0.07 2.46 -9.45; Ni -4.04 -0.41 8.99; Si -5.27 -0.02 -8.36; Ni -1.41 5.55 8.13; Si -0.04 -2.10 9.81; Si -0.06 -4.69 8.90; Si 2.63 3.82 8.93; Si -2.55 2.47 -9.44; Si -2.75 3.83 8.92; Ni -1.40 2.17 9.77; Ni 4.15 -1.73 -9.06; Si 2.83 2.47 -9.44; Ni 1.45 0.63 -10.12; Si -0.02 7.23 7.32; Si 0.07 -3.38 -9.94; Si 2.69 -2.14 10.01; Si -2.70 -2.14 10.01; Si -0.01 0.50 10.66; Ni 3.99 2.17 9.77; Si -0.01 -7.22 8.13; Ni -3.94 0.63 -10.12; Si -2.59 -3.41 -10.04; Si -0.06 -0.91 -10.91; Si 2.80 -3.40 -10.05; Si -2.62 0.40 10.65; Si 2.77 0.40 10.65; Si 0.07 5.13 -9.93; Si 0.07 -6.06 -9.44; Ni 1.23 -3.88 10.52; Si -2.52 -1.05 -10.97; Si 2.86 -1.05 -10.97; Ni 1.23 4.64 10.52; Si -0.04 6.41 9.81; Ni -1.19 -1.17 11.61; Ni -1.18 3.64 -11.09; Si -0.10 2.99 11.52; Ni -1.18 -4.87 -11.09; Si -2.61 3.26 11.61; Si 1.51 1.42 -12.16; Si 2.78 3.26 11.61; Ni 4.20 -1.17 11.61; Si 0.13 -3.02 -12.27; Si -0.10 -5.53 11.52; Si -3.88 1.42 -12.16; Ni 2.62 -3.00 -12.25; Ni -2.77 -3.00 -12.25; Si -0.06 7.61 -10.91; Si -0.01 -8.02 10.66; Si 0.13 5.50 -12.27"}, "run_times": ["relaxations with the learned potential PET-MAD, which propose the guest's sites, 3 runs (96 to 168 atoms): 72 to 593 s each on 16 vCPUs (AMD EPYC).", "r²SCAN relaxation, 11 runs (96 to 168 atoms): 52 to 505 s each on 8 vCPUs (AMD EPYC).", "r²SCAN single point, with a search for lower electronic states, in the DFT code, 2 runs (96 atoms): 371 to 416 s each on 8 vCPUs (AMD EPYC).", "PBEsol stresses of the perfect crystal, for its lattice, in the DFT code (3 atoms): 6 s on 16 vCPUs (AMD EPYC).", "PBEsol single point, with a search for lower electronic states, in the DFT code, 2 runs (96 atoms): 155 to 204 s each on 8 vCPUs (AMD EPYC).", "RPBE stresses of the perfect crystal, for its lattice, in the DFT code (3 atoms): 6 s on 16 vCPUs (AMD EPYC).", "RPBE single point, with a search for lower electronic states, in the DFT code, 2 runs (96 atoms): 173 to 210 s each on 8 vCPUs (AMD EPYC).", "r²SCAN single point, with a search for lower electronic states, in the DFT code, 3 runs (168 atoms): 36 to 54 s each on one H100.", "r²SCAN single point, with a search for lower electronic states, in the DFT code, 9 runs (168 atoms): 30 to 51 s each on one H200.", "PBEsol single point, with a search for lower electronic states, in the DFT code, 6 runs (168 atoms): 21 to 28 s each on one H200.", "RPBE single point, with a search for lower electronic states, in the DFT code, 4 runs (168 atoms): 23 to 28 s each on one H200.", "r²SCAN relaxation, 4 runs (168 atoms): 12 to 20 s each on one H200.", "r²SCAN relaxation, 2 runs (168 atoms): 14 to 17 s each on one H100.", "RPBE single point, with a search for lower electronic states, in the DFT code, 2 runs (168 atoms): 24 to 27 s each on one H100."]}